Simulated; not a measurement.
{"formula": "Y2PtGa", "space_group": "P4/mmm", "property": "relaxed structure and formation energy", "method": {"name": "r²SCAN", "program": "our DFT code", "known_error": "On alloys and other crystals with few anions or none in our tests, it missed measured formation enthalpies by 0.05 eV per atom and volumes by 1.5% on average. Its competing phases and elements may have used any of our builds. Put on one zero, their energies agreed within 0.13 meV per atom in nine of ten, but about one magnetic run in fifty ended in another state."}, "notes": ["A learned potential took the relaxation's first steps, and DFT finished it. No distortion of lower symmetry was looked for, except any that an order of spins or orbitals brings, so the crystal may be unstable against one.", "The values with spin–orbit coupling rest on a further run, with no atom moved. All the others leave it out. In our tests on six compounds, our DFT code and VASP differed by 0.01 eV per atom on average in the coupling's effect on the formation energy.", "The hull is built from a list of measured and predicted phases of these elements, in the same method. Most of those were relaxed by a learned potential and then loosely by DFT, which in a few left the potential's cell as it was.", "In our tests the cohesive energies of 22 transition metals missed by 0.4 eV per atom on average, and a compound carries its elements' errors in proportion.", "The states at the Fermi level are averaged over about 0.1 eV.", "The formation energy is relative to hcp Y (ferromagnetic in r²SCAN, unlike the real metal; the moments lower that metal by about 40 meV per Y atom), fcc Pt and α-Ga."], "caution": "Some of these results are doubtful; see the notes after them.", "structure": {"cell": {"a": 4.943, "c": 3.585}, "sites": [["Y", "2e", 0, 0.5, 0.5], ["Pt", "1a", 0, 0, 0], ["Ga", "1c", 0.5, 0.5, 0]], "relaxed_in": "r²SCAN", "before_relaxation": {"source": "a calculated one from the Alexandria database", "space_group": "P4/mmm", "cell": {"a": 4.974, "c": 3.597}, "sites": [["Y", "2e", 0, 0.5, 0.5], ["Pt", "1a", 0, 0, 0], ["Ga", "1c", 0.5, 0.5, 0]]}}, "values": {"formation_energy_eV_per_atom": -0.949, "energy_above_hull_meV_per_atom": 108, "cohesive_energy_eV_per_atom": 5.14, "band_gap_eV": 0.0, "states_at_fermi_level_per_eV_per_atom": 0.46, "unenhanced_sommerfeld_coefficient_mJ_per_K2_per_mol_of_atoms": 1.09, "density_g_per_cm3": 8.39, "volume_Å3_per_atom": 21.9, "magnetic_order": "none", "formation_energy_with_spin_orbit_eV_per_atom": -0.934, "band_gap_with_spin_orbit_eV": 0.0, "states_at_fermi_level_with_spin_orbit_per_eV_per_atom": 0.46, "dimensions_of_bonding": 3, "is_polar": false, "nearest_neighbours_Å": {"Y–Ga": 3.05, "Y–Pt": 3.05}, "neighbours": {"Y": "4 Pt at 3.05 Å, 4 Ga at 3.05 Å and 6 Y (4 at 3.50 and 2 at 3.58 Å)", "Pt": "8 Y at 3.05 Å, 4 Ga at 3.50 Å and 2 Pt at 3.58 Å", "Ga": "8 Y at 3.05 Å"}, "shortest_distances_of_other_pairs_Å": {"Ga–Ga": 3.58}, "lowest_mixture_of_other_formulas": [{"formula": "YGa", "space_group": "Cmcm", "share_of_atoms": 0.5, "formation_energy_eV_per_atom": -0.764, "structure_is_from": "the Materials Project"}, {"formula": "YPt", "space_group": "Pnma", "share_of_atoms": 0.5, "formation_energy_eV_per_atom": -1.351, "structure_is_from": "the Materials Project"}], "energy_above_that_mixture_meV_per_atom": 108}, "notes_on_the_results": {"notes": ["Another structure of this formula, one from Alexandria in space group P2_1/m, lies 80 meV per atom below the crystal. That structure has a formation energy of −1.030 eV per atom and 23.0 Å³ per atom, and is listed with 8 atoms in its primitive cell. On its own mesh of k-points, that structure's gap is zero in r²SCAN.", "No lower state came from starting with parallel or opposed spins."]}, "run_times": {"relaxation_and_ground_state": ["The learned potential PET-MAD, first guess at the structure, which DFT may not use (4 atoms): 9 s on 4 vCPUs (AMD EPYC).", "Our DFT code, r²SCAN single point, 11 runs: from 5 s (4 atoms, 350 k-points, light settings) to 21 s (8 atoms, 192 k-points, spin-polarised, light settings) on 4 vCPUs (Intel Xeon), summing to 2.0 min.", "Our DFT code, r²SCAN relaxation (4 atoms, 432 k-points, 5 steps): 11 s on 4 vCPUs (Intel Xeon).", "Our DFT code, r²SCAN relaxation (4 atoms, 2,420 k-points, 4 steps): 15 s on 16 vCPUs (Intel Xeon).", "Our DFT code, r²SCAN single point with band energies (4 atoms, 504 k-points, bands at 239 k-points): 12 s on 4 vCPUs (Intel Xeon).", "Our DFT code, r²SCAN single point with density of states (4 atoms, 1,728 k-points): 14 s on 4 vCPUs (Intel Xeon).", "Our DFT code, r²SCAN+SOC single point with density of states (4 atoms, 1,728 k-points): 20 s on 16 vCPUs (Intel Xeon).", "Together these used 20 vCPU-minutes."]}}